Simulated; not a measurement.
{"formula": "Li2EuMg2Ge2", "space_group": "R-3m", "property": "magnetic ground state among collinear orders", "method": {"name": "r²SCAN", "program": "dft", "known_error": "On compounds whose moments are Eu's in our tests, it told rightly whether a magnet has a net moment or is an antiferromagnet in 40 of 65, gave a net moment to 25 of the 51 antiferromagnets, and gave moments to all 6 that have no magnetic order. Its competing phases and elements may have used any of our builds. Put on one zero, their energies agreed within 0.13 meV per atom in nine of ten, but about one magnetic run in fifty ended in another state."}, "notes": ["The moments are spins alone, and a site's is that within a sphere whose radius is about 0.4 of its atom's shortest bond.", "The polarisation is averaged over about 0.1 eV.", "Eu's filled 4f levels lie too high, and can add states of one spin at the Fermi level, so the polarisation may be far too large.", "r²SCAN puts Eu's filled 4f levels too high, which narrows the gap of a compound of divalent Eu or closes it, and its volume can be 5% too small.", "r²SCAN can choose the wrong magnetic order in a metal."], "caution": "Some of these results are doubtful; see the notes after them.", "values": {"magnetic_order": "ferromagnetic", "kind_of_order_is_decided_in_this_method": true, "net_moment_μB_per_formula_unit": 7.0, "magnetisation_T": 0.56, "site_moments_μB": {"Eu": 6.89, "Ge": -0.05}, "spin_polarisation_at_fermi_level_percent": 95, "list_of_orders": [{"order": "parallel spins", "energy_meV_per_magnetic_atom": 0}, {"order": "spins opposed in none of the Eu–Eu pairs at 4.51 Å and all at 8.61 Å", "energy_meV_per_magnetic_atom": 7.1}, {"order": "spins opposed in 1/3 of the Eu–Eu pairs at 4.51 Å and 1/6 at 8.61 Å", "energy_meV_per_magnetic_atom": 16.7}, {"order": "spins opposed in 2/3 of the Eu–Eu pairs at 4.51 Å and 1/3 at 8.61 Å", "energy_meV_per_magnetic_atom": 22}]}, "structure": {"cell": {"a": 4.508, "c": 24.624}, "sites": [["Li", "6c", 0, 0, 0.4213], ["Eu", "3a", 0, 0, 0], ["Mg", "6c", 0, 0, 0.1346], ["Ge", "6c", 0, 0, 0.2487]], "relaxed_in": "r²SCAN", "starting_structure": "a calculated one from the Alexandria database"}, "ground_state": {"method": "r²SCAN", "program": "dft", "energy_above_hull_meV_per_atom": 5}, "notes_on_the_results": {"notes": ["By their coarse meshes of k-points, the list's energies can be several meV off.", "This is the lowest state found from five collinear starts. The list's distances and energies, per Eu, are from rougher runs with fewer k-points, on the structure relaxed from parallel spins. With the full k-points, and relaxed only where that promised a gain, the best other state lies 4.4 meV per Eu higher. The list leaves out further states, from +23 up.", "The minority spin has a gap of 0.15 eV, with the Fermi level within 0.05 eV of its upper edge."]}}